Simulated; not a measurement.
{"step": "RhCl(CO)* → RhCl* + CO*", "face": "MnP-type RhSi(011)", "about": "Part of a network of reactions for the thermal atomic layer deposition of RhSi on itself. The slab was cut from the crystal at rev-vdW-DF2's lattice (a = 5.570, b = 3.107, c = 6.393 Å), and is 7.0 Å thick, with its lowest 50% of atoms held and Si outermost. In rev-vdW-DF2 it had the lowest surface energy of 38 endings of 9 low-index faces that aren't polar, each in its smallest cell, at chemical potentials midway between those of the film's equilibria with its two neighbouring solids. In rev-vdW-DF2's tests of this slab with Cl, CO and an adatom, a finer k-mesh than the energies' moved an energy of adsorption by up to 0.02 eV (1.2%), and more held layers by 0.05 eV (3.8%), where the percentages are of those energies' mean size. The film is taken to be this form of the crystal, though it may grow in another, or be amorphous.", "method": "Plane-wave PAW DFT in our DFT code. rev-vdW-DF2 made the structures and vibrations, from starts that learned potentials proposed, and r²SCAN+rVV10, optB88-vdW and RPBE are single points on those structures. optB88-vdW is close kin to rev-vdW-DF2, so their agreement shows little, and RPBE has no dispersion, so it binds large fragments too weakly. A star marks what is adsorbed. Each fragment is alone in its cell on a clean face, where a film that grows is crowded and rough. Energies are electronic, with no zero-point energy unless they say so. The slab is Rh48Si48, with its lowest 48 atoms held, in a cell of 1.58 nm² by 25 Å, with a dipole correction. Its k-mesh is 2×2 shifted for structures and 2×2 shifted for energies, which are extrapolated from a Gaussian smearing of 0.2 eV. Each energy had a search for lower electronic states. rev-vdW-DF2's also tested for a magnet, and the other methods have spin only where it found one. Wavenumbers are with the slab held still, so by the reduced mass the stretch of a bond to one of its atoms is too low, by up to about half where that atom is much the lighter. Reactants and products are each at their lowest found, and apart, from runs that aren't among those timed here. Atoms count as bonded within 1.22 times the sum of their covalent radii plus 0.1 Å, and hollows of different stacking aren't told apart.", "search": "The learned potential PET-MAD began 18 scans and 40 guesses with the bonds half made, and refined the lowest, which it also tried at 24 other places. Another learned potential climbed from 32 copies of the lowest tops. A second search began from a low pose of RhCl(CO)* that DFT had relaxed, and DFT also tried pulling that apart. DFT tried 4 of the lowest paths, and a lower one may exist. Moves between sites and conformers are taken to be faster than the step. One calculator jumped between all these structures, which is the likely cause of any warning on its trajectory's energy.", "known_errors": ["Against 15 barriers of small molecules on Ru, Rh, Ir and NiAl, derived from measurements (three are those of functionals that match molecular beams, one of them RPBE), the mean absolute error was 0.41 eV (46% of the mean size) in rev-vdW-DF2, 0.50 (55%) in r²SCAN+rVV10, 0.35 (39%) in optB88-vdW and 0.16 (18%) in RPBE. On average rev-vdW-DF2 put the 7 from the gas 0.56 eV (77%) too low, the 5 splittings on the surface 0.29 eV (31%) too low and the 3 recombinations 0.28 eV (22%) too high. In rev-vdW-DF2, 29 differences between them of over 0.2 eV (0.87 on average) were 58% off, and 86% had the right sign. So rev-vdW-DF2 missed our pass mark (0.2 eV and 25%, with differences under 50% off and 85% right in sign). RPBE met it. Trends between faces are barely tested. No measured case had a halogen, a precursor or a large ligand, or was on Mo or a silicide.", "In all 26 whole reactions that were checked against tabulated enthalpies (of metal halides, carbonyls and RuO₄), all four methods put the way from the gaseous precursor to the film too far uphill, by a mean 1.6 to 1.9 eV a molecule (47% to 57% of the mean size). Their spread doesn't show this error, and how it's shared among the steps is unknown.", "A random 162 steps were searched again on PET-MAD alone, about three times as hard and from another seed. In rev-vdW-DF2 its top was over 0.1 eV lower (about 14% of a typical barrier) in 24, and that much higher in 11. Only 10 of the lower ones were converged saddles that lead to the products, and those were at most 0.5 eV lower.", "As a test of the program alone, VASP made r²SCAN+rVV10 single points on the same structures for 1099 steps of smaller fragments without spin. Its barriers differed from our DFT code's by a mean 0.004 eV (0.6% of their mean size), and by at most 0.03."], "outcome": "The top is a saddle that was converged on DFT's forces, with a negative curvature along its mode. DFT relaxations from its two sides gave the structures before and after it. Those could stop at 0.05 eV/Å, so either may be a shelf and no true minimum.", "top_above_the_reactants_eV": {"rev-vdW-DF2": 0.98, "r²SCAN+rVV10": 1.0, "optB88-vdW": 0.94, "RPBE": 0.83, "range": "0.17 eV, 18% of their mean size (0.06 eV without RPBE)"}, "reaction_energy_eV": {"rev-vdW-DF2": 0.61, "r²SCAN+rVV10": 0.7, "optB88-vdW": 0.59, "RPBE": 0.66, "range": "0.11 eV, 17% of their mean size (0.11 eV without RPBE)", "signs": "agree"}, "rates": {"about": "By transition-state theory, at kT/h over the highest in free energy of the top and the two sides, with no tunnelling, diffusion or count of equivalent paths. Where two fragments meet, a constant is per site, and is to be multiplied by both coverages. The adsorbate's atoms vibrate harmonically on a rigid slab, with imaginary modes and those under 50 cm⁻¹ raised to that, which understates the entropy of what is loosely bound.", "°C": [200, 300, 400], "forward": {"rev-vdW-DF2_zero_point_change_to_the_top_eV": -0.02, "rev-vdW-DF2_prefactor_over_the_top_at_300_°C_per_s": "4.5e+12", "log10_rate_constant_per_s": {"rev-vdW-DF2": [2.4, 4.2, 5.5], "r²SCAN+rVV10": [2.2, 4.0, 5.3], "optB88-vdW": [2.9, 4.6, 5.8], "RPBE": [4.0, 5.5, 6.6], "range": [1.8, 1.5, 1.3], "range_without_RPBE": [0.7, 0.6, 0.5]}}, "backward": {"rev-vdW-DF2_zero_point_change_to_the_top_eV": -0.01, "rev-vdW-DF2_prefactor_over_the_top_at_300_°C_per_s": "8.1e+12", "log10_rate_constant_per_s": {"rev-vdW-DF2": [9.0, 9.7, 10.2], "r²SCAN+rVV10": [9.8, 10.4, 10.8], "optB88-vdW": [9.3, 10.0, 10.4], "RPBE": [11.1, 11.5, 11.7], "range": [2.1, 1.8, 1.5], "range_without_RPBE": [0.8, 0.7, 0.6]}}}, "in_rev-vdW-DF2": {"apart": {"RhCl(CO)*": "Rh to 4 Rh and 2 Si; Cl to 1 Rh", "RhCl*": "Rh to 4 Rh and 2 Si", "CO*": "C to 2 Rh"}, "along_the_path": {"before": {"eV_against_the_top_on_the_structures_mesh": -0.28, "parting_Rh1–C2_Å": 1.96, "bonded": "Rh to 2 Rh and 2 Si; C to 1 Rh"}, "top": {"eV_against_the_top_on_the_structures_mesh": 0.0, "parting_Rh1–C2_Å": 2.67, "bonded": "Rh to 2 Rh and 2 Si; C to 1 Rh"}, "after": {"eV_against_the_top_on_the_structures_mesh": -0.04, "parting_Rh1–C2_Å": 3.23, "bonded": "Rh to 2 Rh and 2 Si; C to 1 Rh; Cl to 1 Rh"}}, "at_the_top": {"bonds_to_the_slab_Å": {"Rh1–Si(s)": [2.3, 2.42], "Rh1–Rh(s)": [2.65, 2.78], "C2–Rh(s)": [1.91]}, "own_bonds_Å": {"C2–O3": 1.16, "Rh1–Cl4": 2.27}, "bader_charge_e": -0.85, "bader_charges_e": {"Rh1": -0.19, "C2": 0.91, "O3": -1.11, "Cl4": -0.46}, "work_function_eV": {"clean": 4.84, "with_it": 5.09}, "d_band_centre_of_the_bonded_atoms_when_clean_eV": -2.06, "largest_move_of_a_slab_atom_Å": 0.26, "wavenumbers_cm-1": "77i 54 55 73 97 131 198 288 317 394 399 1947", "structure_Å": "Rh1 0.00 0.00 1.57; C2 -2.48 0.99 1.53; O3 -2.95 1.15 2.57; Cl4 1.80 -1.25 2.18; Rh(s) 0.72 -0.16 -0.97; Rh(s) -1.89 0.85 -0.28; Si(s) -1.12 -1.41 0.14; Si(s) 0.22 1.96 0.16"}}, "run_times": ["a search for a fragment's poses with the learned potential PET-MAD (100 atoms): 955 s on 16 vCPUs (AMD EPYC).", "a search for a step's saddles with the learned potential PET-MAD, 2 runs (100 atoms): 1,232 to 1,720 s each on 16 vCPUs (AMD EPYC).", "rev-vdW-DF2 search for a saddle and its ends in our DFT code, with the learned potential PET-MAD choosing the steps, 3 runs (100 atoms): 894 to 3,067 s each on 16 vCPUs (AMD EPYC).", "rev-vdW-DF2 relaxation of a slab in our DFT code (96 atoms): 34 s on 16 vCPUs (AMD EPYC).", "rev-vdW-DF2 single point on a slab in our DFT code, with a search for lower electronic states, 3 runs (96 to 100 atoms): 30 to 284 s each on 16 vCPUs (AMD EPYC).", "r²SCAN+rVV10 single point on a slab in our DFT code, with a search for lower electronic states, 2 runs (96 to 100 atoms): 138 to 203 s each on 16 vCPUs (AMD EPYC, Intel Xeon).", "optB88-vdW single point on a slab in our DFT code, with a search for lower electronic states, 2 runs (96 to 100 atoms): 26 to 49 s each on 16 vCPUs (AMD EPYC).", "RPBE single point on a slab in our DFT code, with a search for lower electronic states, 2 runs (96 to 100 atoms): 19 to 66 s each on 16 vCPUs (AMD EPYC, Intel Xeon).", "searches for saddles and their ends with a learned potential, and not DFT (100 atoms): 25 s on one shared H100.", "rev-vdW-DF2 force constants of an adsorbate by finite differences in our DFT code (100 atoms): 1,062 s on 16 vCPUs (Intel Xeon)."]}